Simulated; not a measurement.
{"formula": "Ba3Sc2S6", "space_group": "I4/mmm", "property": "orbital make-up of the electronic states", "method": {"name": "r²SCAN+rVV10, with Löwdin's projections of the states", "program": "our DFT code", "known_error": "In our tests on 61 crystals, our DFT code and VASP agreed within 0.05 eV on a centre and 1 point on a share nine times in ten, but another choice of orbitals often changes a share by 10 to 60% of itself, and typically moves a centre by 0.1 eV, or by 0.3 for an early metal's d and 0.7 for a metal's p."}, "notes": ["Our DFT code projects the states on free atoms' orbitals, made orthogonal by Löwdin's method, and our own script averages over energy, so counts and shares are approximate.", "A shell's centre is the mean energy of the middle 80% of its filled states, over all its element's atoms, and its marks are the means around their 10% and 90% points. Its count includes its share of the bonds, so a formally empty shell has one too.", "Energies are from the valence-band top, and states are counted down to −17 eV. A shell may have gaps between its marks, so its centre is a mean and needn't be a level. Weight in a distant band can pull a mark far out, and the centre too.", "The shares of the highest filled and the lowest empty state are means over any states that are degenerate with them. Those within 0.3 eV can differ, since a flatter band nearby can outweigh that state.", "The rest of the states lies in shells that aren't named, such as most elements' outer s, or in no orbital, as between the atoms. Most metals' empty p shells aren't projected on, so their neighbours' counts and shares take in part of that weight.", "The empty d shell of Ba is projected on for the shares, and not for the counts.", "The d shells of Ba and Sc are wide enough to take in part of the neighbours' states, so their weight in the filled states can be too high.", "These states are calculated without spin–orbit coupling, which would split Ba 5p.", "The remaining notes are on the crystal's structure and ground state.", "The gap in r²SCAN+rVV10 is typically 20 to 30% too narrow, by our tests."], "caution": "The crystal's structure or ground state is in some doubt; see the notes after the results.", "values": {"filled_shells": {"Ba 5p": {"electrons_per_atom": 6.0, "centre_eV": -12.47, "lower_mark_eV": -13.1, "upper_mark_eV": -11.3}, "Sc 3d": {"electrons_per_atom": 1.7, "centre_eV": null, "lower_mark_eV": null, "upper_mark_eV": -1.5}, "S 3p": {"electrons_per_atom": 5.1, "centre_eV": -2.1, "lower_mark_eV": -3.4, "upper_mark_eV": -0.9}}, "shares_within_0.3_eV_of_the_valence_band_top_percent": {"S 3p": 93, "Ba 5d": 6, "the rest": 1}, "shares_within_0.3_eV_of_the_conduction_band_bottom_percent": {"Ba 5d": 45, "Sc 3d": 42, "S 3p": 6, "the rest": 8}, "shares_of_the_highest_filled_state_percent": {"S 3p": 97, "Ba 5d": 2, "the rest": 1}, "shares_of_the_lowest_empty_state_percent": {"Ba 5d": 49, "Sc 3d": 41, "S 3p": 3, "the rest": 7}}, "structure": {"cell": {"a": 4.927, "c": 24.814}, "sites": [["Ba", "2a", 0, 0, 0], ["Ba", "4e", 0, 0, 0.1758], ["Sc", "4e", 0, 0, 0.3971], ["S", "4e", 0, 0, 0.301], ["S", "8g", 0, 0.5, 0.0826]], "relaxed_in": "r²SCAN+rVV10", "starting_structure": "a calculated one from the Alexandria database"}, "ground_state": {"method": "r²SCAN+rVV10", "program": "our DFT code", "energy_above_hull_meV_per_atom": 55, "magnetic_order": "none"}, "notes_on_the_results": {"notes": ["Part of Sc 3d lies far down, among the s bands, which pull its lower mark down to −9.3 eV, and can pull its centre too, which comes out at −2.82 eV, so neither is given as a value.", "The highest energy at which Ba 5p holds most of the states is −12.02 eV, with no empty range between that and the next filled states.", "The remaining notes are on the crystal's structure and ground state.", "The crystal lies 55 meV per atom above another structure of this formula, one from our own calculations in space group R-3c."]}, "run_times": {"this_property": ["Our DFT code, r²SCAN+rVV10 single point with density of states, 2 runs (11 atoms, 5×5×5 k-mesh, 12×12×12 k-mesh for the density of states): 22 to 24 s each on 16 vCPUs (AMD EPYC).", "Of these, the runs added for the analysis of the shells (methods run: r²SCAN+rVV10) used 6.4 vCPU-minutes.", "Of these, the runs added for the analysis of the band edges (methods run: r²SCAN+rVV10) used 5.9 vCPU-minutes.", "A calculation may also rest on runs that weren't added for it."]}}